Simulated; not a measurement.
{"formula": "Ba3SrRu2O9", "space_group": "C2/c", "property": "Mössbauer parameters", "of": {"nucleus": "99Ru"}, "method": {"name": "r²SCAN", "program": "dft", "known_error": "In our tests its isomer shifts missed 11 measured ones by 0.06 mm/s on average, of a range of 1.9."}, "notes": ["The parameters are for atoms at rest. Velocities are for the γ ray of 89.4 keV. The coupling is eQVzz, for the excited level's tabulated quadrupole moment Q of +231 mb (Stone, IAEA, INDC(NDS)-0833, 2021).", "The hyperfine field rests on the calculated magnetic order, leaves out its orbital and dipolar parts, which can be as large, and isn't given as a value. In our tests on two oxides, with parallel spins, it was 0.9 and 2.9 times the measured one.", "The isomer shift is against Ru metal, from the density at the nucleus by a straight line that is fitted to the measured shifts of 11 sites. Four of those are complex ions, which we calculated in salts of our own choice. We haven't compared this nucleus's calculated couplings with measured ones.", "The gradients are those of the magnetic state, whose order, uneven filling of the orbitals or slight distortion can give a site a gradient or an asymmetry that the structure's symmetry forbids.", "The gradient at Ru depends on how its open d shell is filled, which spin–orbit coupling, left out here, can change. In our tests on four salts of Fe with nearly degenerate d orbitals, the splittings were mostly 1.6 to 3 times too large.", "The remaining notes are on the crystal's structure and ground state.", "r²SCAN can choose the wrong magnetic order, or give one to a crystal that really has none."], "caution": "The crystal's structure or ground state is in some doubt; see the notes after the results.", "structure": {"cell": {"a": 6, "b": 10.322, "c": 15.071, "beta": 92.1}, "sites": [["Ba", "4e", 0, 0.0072, 0.25], ["Ba", "8f", 0.01, 0.3345, 0.6025], ["Sr", "4a", 0, 0, 0], ["Ru", "8f", 0.0225, 0.3334, 0.1607], ["O", "4e", 0, 0.485, 0.25], ["O", "8f", 0.0492, 0.1759, 0.0995], ["O", "8f", 0.1784, 0.4058, 0.4241], ["O", "8f", 0.2219, 0.2613, 0.2638], ["O", "8f", 0.2249, 0.0935, 0.8908]], "relaxed_in": "r²SCAN", "starting_structure": "a calculated one from the Materials Project"}, "values": {"sites": {"Ru": {"isomer_shift_mm_per_s": 0.08, "quadrupole_coupling_mm_per_s": -0.16, "Vzz_1e21_V_per_m2": -2.01, "asymmetry": 0.59, "Vzz_axis": "towards a neighbouring O", "contact_hyperfine_field_T": null}}}, "ground_state": {"method": "r²SCAN", "program": "dft", "energy_above_hull_meV_per_atom": 0, "magnetic_order": "antiferromagnetic"}, "notes_on_the_results": {"notes": ["At Ru the calculation gives a contact hyperfine field of size 48.3 T.", "By Löwdin's projections, Ru's d orbitals hold 6.01 electrons, and dxy + dx²−y² − (dxz + dyz)/2 − dz² is 0.00, with z along the axis of Vzz. These counts move charge from anions to cations, so they compare only between sites with like neighbours, and to about 0.03 electron. A positive imbalance makes Vzz more positive, but uneven p orbitals, which aren't counted, often outweigh it.", "The remaining notes are on the crystal's structure and ground state.", "Without a U, the gap in r²SCAN of a compound with moments on an open d shell can be several times too narrow.", "The ground state leaves out spin–orbit coupling, which is strong on Ru, and can change or remove the moments, and with them the order and any gap."]}, "run_times": {"this_property": ["r²SCAN single point with electric field gradients (30 atoms, 96 k-points, spin-polarised): 72 s on 16 vCPUs (AMD EPYC).", "r²SCAN single point (30 atoms, 96 k-points, spin-polarised): 2.2 min on 16 vCPUs (Intel Xeon).", "Together these used 54 vCPU-minutes."]}}